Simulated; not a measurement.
{"formula": "Ca2SnO4", "space_group": "Imma", "property": "doping limits", "method": {"name": "r²SCAN supercells of the charged native defects, at one k-point, corrected for their size, and set against HSE06's band edges", "program": "VASP 6.6.1, with our DFT code for the band edges and the permittivity, and pydefect 0.10.1 for the correction", "known_error": "Where two crystals' limits differed by 0.75 eV or more, the one with the lower value had reached the higher measured carrier density in 26 of 26 p-type pairs, mostly against three oxides, and 36 of 47 n-type ones, and in wide gaps the limits can be too hopeful by 0.7 eV or more."}, "notes": ["The limits are from vacancies of Ca, Sn and O; interstitial Ca, Sn and O; the antisites O on Ca, O on Sn, Ca on O, Sn on O, Sn on Ca and Ca on Sn. Net charges are in brackets, with any spin. With its electrons paired, each is taken at its usual charges, or, if it has none, at growing charges of both signs, up to one that is too great for it, and beyond 4 only as far as its ions' full charges lead. Unpaired electrons are tried where one of those states has a level for them. A listed state needn't be the defect's stable one anywhere in the gap, and at a high charge may include carriers that the host traps beside it. The supercell has 70 atoms, and its images lie 9.5 Å apart. There, at one mean-value k-point, away from Γ, VASP relaxed 100 defect structures with PBEsol, and then, with r²SCAN, each defect's best at each charge that it held. A relaxation stops, often at its first step in the second functional, once it is predicted to gain under 4 meV more in the first or 8 meV in the second, and that gain is counted. One that runs out of steps may have up to 50 meV left. The size correction (after Kumagai and Oba) uses a static permittivity of 8.2 to 10.6 by axis.", "A limit is the Fermi level at which the first of these native defects costs nothing, and says nothing of whether a dopant dissolves or is shallow.", "The remaining notes are on the crystal's structure and ground state.", "The gap in r²SCAN is typically 20 to 30% too narrow, by our tests."], "caution": "Some of these results are doubtful; see the notes after them.", "values": {"host_band_gap_eV": 3.74, "p_type_limit_above_valence_band_eV": 1.71, "n_type_limit_below_conduction_band_eV": -0.02, "growth_for_these_limits": "the best for each doping"}, "structure": {"cell": {"a": 6.474, "b": 6.645, "c": 9.523}, "sites": [["Ca", "4a", 0, 0, 0], ["Ca", "4e", 0, 0.25, 0.6114], ["Sn", "4c", 0.25, 0.25, 0.25], ["O", "8h", 0, 0.0373, 0.2486], ["O", "8i", 0.24, 0.25, 0.0364]], "relaxed_in": "r²SCAN", "starting_structure": "a guess, made by putting other elements into another crystal's structure, and relaxing or resizing it with learned potentials"}, "ground_state": {"method": "r²SCAN", "program": "our DFT code", "energy_above_hull_meV_per_atom": 77, "magnetic_order": "none"}, "notes_on_the_results": {"notes": ["Aligned by the mean electrostatic potential, HSE06's valence-band top lies 0.78 eV below r²SCAN's, and its conduction-band bottom 0.26 eV above r²SCAN's, whose gap is 2.69 eV with the supercell's settings. These values leave out spin–orbit coupling, which hardly changes the ground state's gap. The chemical potentials are bounded by the crystal's competing phases, calculated in our DFT code with r²SCAN at 0 K, and by O₂ at 1000 K and 1 bar, with free energies from CODATA and the NIST-JANAF tables. Any lower form of its own formula is ignored. These energies put the crystal 51 meV per atom above its competing phases of other formulas, so it is taken as level with them, which narrows the chemical potentials' range or fixes them. No growth is in equilibrium with so unstable a crystal. Its own atoms' chemical potentials are on average 0.05 eV higher than those that are used, and one element's may be many times that, which could shift a limit either way.", "p-type limit: 1.71 eV, counted from the valence-band top into the gap. With the Fermi level there, Sn on Ca (2+) costs nothing. This is with chemical potentials, counted from the elements at 0 K, of −5.34 eV for Ca, −3.86 eV for Sn and −1.10 eV for O, in equilibrium with O₂ gas at 1000 K and 1 bar, solid CaO from the Materials Project and solid CaSnO₃ from the Materials Project.", "In that growth, with the Fermi level at the valence-band top, the formation energies, in the order in which the donors would pin it, are −3.41 eV for Sn on Ca (2+), −2.11 eV for interstitial Ca (2+), −4.06 eV for interstitial Sn (4+), −2.33 eV for Ca on O (4+), −0.97 eV for the O vacancy (2+), −1.10 eV for interstitial Sn (3+, spin 1/2), −0.94 eV for Ca on O (3+, spin 1/2), −1.76 eV for Sn on O (6+), −1.32 eV for Sn on O (5+, spin 1/2), −0.16 eV for Sn on O (4+), 0.15 eV for Sn on Ca (+, spin 1/2), 1.96 eV for Sn on O (3+, spin 1/2), 1.45 eV for interstitial Sn (2+), 1.45 eV for Ca on O (2+), 1.32 eV for the O vacancy (+, spin 1/2), 3.79 eV for O on Ca (2+), 4.02 eV for Sn on O (2+) and 3.94 eV for O on Ca (+, spin 1/2). For a lower form of interstitial Sn (2+) and a lower form of Sn on O (6+) there is only a rough estimate from PBEsol, by which each would pin the Fermi level later. Sn on Ca (2+) has 6 O at 2.06 to 2.15 Å, where Ca had 6 O at 2.30 to 2.38 Å.", "n-type limit: −0.02 eV, counted from the conduction-band bottom into the gap, and so inside the band. Only with the Fermi level there would Ca on Sn (2−) cost nothing. In a gap this wide, the error in that edge leaves it open whether n-type doping is hindered. This is with chemical potentials, counted from the elements at 0 K, of −3.41 eV for Ca, 0.00 eV for Sn and −3.03 eV for O, in equilibrium with elemental Sn, solid CaO from the Materials Project and solid CaSnO₃ from the Materials Project.", "In that growth, with the Fermi level at the conduction-band bottom, the formation energies, in the order in which the acceptors would pin it, are 0.04 eV for Ca on Sn (2−), 1.41 eV for interstitial O (2−), 3.37 eV for the Sn vacancy (4−), 1.76 eV for the Ca vacancy (2−), 4.23 eV for O on Ca (4−), 4.44 eV for the Sn vacancy (3−, spin 1/2), 5.93 eV for O on Sn (4−), 4.67 eV for O on Ca (3−, spin 1/2), 4.37 eV for Sn on O (2−), 6.97 eV for O on Sn (3−, spin 1/2), 2.38 eV for Ca on Sn (−, spin 1/2), 4.88 eV for O on Ca (2−), 2.88 eV for interstitial O (−, spin 1/2), 3.58 eV for Sn on O (−, spin 1/2), 3.83 eV for the Ca vacancy (−, spin 1/2), 8.69 eV for O on Sn (2−), 6.64 eV for O on Ca (−, spin 1/2) and 10.54 eV for O on Sn (−, spin 1/2). Where a defect costs more at a greater charge, by these energies it never takes that charge with the Fermi level in the gap. For O on Sn (6−) and Ca on O (2−) there is only a rough estimate from PBEsol, by which each would pin the Fermi level later. Ca on Sn (2−) has 6 O at 2.29 to 2.42 Å, where Sn had 6 O at 2.04 to 2.15 Å.", "HSE06 often falls short in a gap this wide. DD-RSH-CAM, a hybrid whose exact exchange follows the crystal's screening in r²SCAN, puts the band edges 5.5 eV apart, by our DFT code and without spin–orbit coupling. In oxides that is often 0.5 eV or more too wide. With its edges in place of HSE06's, the same defects would give a p-type limit of 3.00 eV and an n-type limit of 0.43 eV. In our tests on four oxides and nitrides, published n-type limits lay within about 0.2 eV of DD-RSH-CAM's, and three p-type ones between the two hybrids'.", "O on Ca (4+), O on Ca (3+), O on Sn (2+) and O on Sn (+) are left out, since each doesn't hold that charge here, and takes electrons from the valence band or from distant atoms. Ca on O (4−), Ca on O (3−), Sn on O (4−) and Sn on O (3−) are left out, since each doesn't hold that charge here, and gives electrons to the conduction band or to distant atoms. Whether a defect holds a charge was tested only in PBEsol or r²SCAN, so a state that is left out might be held with the Fermi level between r²SCAN's band edge and HSE06's. The n-type limit lies beyond r²SCAN's own band edge, so such a state could pin the Fermi level sooner. A hole or an electron in a wide orbital that is made of a band's own states is taken to move with that band's edge from r²SCAN to HSE06. The formation energies above include that change, which is 0.26 eV for interstitial Sn (3+, spin 1/2) and 0.26 eV for Sn on Ca (+, spin 1/2).", "The remaining notes are on the crystal's structure and ground state.", "The crystal lies 77 meV per atom above another structure of this formula, a measured one (COD 1529022) in space group Pbam."]}, "run_times": {"this_property": ["Our DFT code, r²SCAN single point (14 atoms, 48 k-points): 10 s on 4 vCPUs (AMD EPYC).", "Our DFT code, HSE06 single point with band energies (14 atoms, 48 k-points, bands at 2 k-points): 51 s on 16 vCPUs (AMD EPYC).", "Our DFT code, r²SCAN single point with band energies (14 atoms, 5×5×5 k-mesh, bands at 4 k-points): 15 s on 4 vCPUs (AMD EPYC).", "Our DFT code, r²SCAN DFPT Γ-point phonons, permittivity and Born charges with their ground state (14 atoms, 48 k-points, further k-points of its own for the field's response): 21 s on 16 vCPUs (AMD EPYC).", "pydefect, finite-size charge corrections, 136 runs: 1 to 4 s each on 4 vCPUs, summing to 5.1 min.", "Our DFT code, r²SCAN DFPT permittivity and Born charges with their ground state (14 atoms, 48 k-points, further k-points of its own for the field's response): 9 s on 16 vCPUs (AMD EPYC).", "Our DFT code, RPA@r²SCAN dielectric matrix at one q-point with its ground state (14 atoms, 4 k-points, 854 empty bands, 150 eV screening cutoff): 29 s on 16 vCPUs (Intel Xeon).", "Our DFT code, DD-RSH-CAM single point (14 atoms, 48 k-points): 54 s on 16 vCPUs (Intel Xeon).", "Our DFT code, DD-RSH-CAM's screened stand-in single point with band energies (14 atoms, 48 k-points, bands at 2 k-points): 83 s on 16 vCPUs (Intel Xeon).", "Its runs, timed or not, include those on the perfect crystal, and any on an element, but not those behind its hull of competing phases."]}}